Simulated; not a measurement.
{"formula": "AgZn2AlO4", "space_group": "I-42m", "property": "elastic stiffness", "method": {"name": "r²SCAN, from the stresses under strains of about 1% with the atoms relaxed, at 0 K", "program": "dft", "known_error": "In our tests of r²SCAN on semiconductors and insulators without moments, the bulk modulus was typically 6% from the measured one (167 crystals), and the shear modulus 4%, mostly too high (57)."}, "notes": ["The constants are the independent ones, in Voigt's notation, with x along a and y in the plane of a and b.", "The first three moduli are a polycrystal's, as Hill's means of Reuss's and Voigt's bounds, and they give the sound speeds and the Debye temperature. The hydrostatic bulk modulus is a single crystal's, in the limit of zero pressure. The minimum conductivity is Cahill's estimate of what vibrations alone would carry in the same solid fully disordered, at high temperature, and isn't the crystal's.", "An elastically stable crystal can still have unstable vibrations.", "The remaining notes are on the crystal's structure and ground state.", "r²SCAN puts Cu's and Ag's filled d levels too high, so such a compound's gap is typically 0.8 to 1.5 eV too narrow, and can close."], "structure": {"cell": {"a": 4.816, "c": 8.355}, "sites": [["Ag", "2a", 0, 0, 0], ["Zn", "4d", 0, 0.5, 0.25], ["Al", "2b", 0, 0, 0.5], ["O", "8i", 0.2025, 0.2025, 0.3679]], "relaxed_in": "r²SCAN", "starting_structure": "a calculated one from the Alexandria database"}, "values": {"bulk_modulus_GPa": 140, "shear_modulus_GPa": 33.2, "young_modulus_GPa": 92.4, "poisson_ratio": 0.39, "elastically_stable": true, "elastic_constants_GPa": {"C11": 185, "C12": 139, "C13": 125, "C33": 142, "C44": 40.9, "C66": 59.1}, "density_g_per_cm3": 5.65, "hydrostatic_bulk_modulus_GPa": 137, "bulk_modulus_bounds_GPa": [137, 143], "shear_modulus_bounds_GPa": [30.0, 36.5], "universal_anisotropy_index": 1.1, "bulk_over_shear_modulus": 4.22, "young_moduli_along_x_y_z_GPa": [64.3, 64.3, 46.1], "linear_compressibilities_along_x_y_z_per_TPa": [1.16, 1.16, 4.98], "longitudinal_sound_speed_km_per_s": 5.71, "transverse_sound_speed_km_per_s": 2.43, "mean_sound_speed_km_per_s": 2.74, "debye_temperature_K": 355, "minimum_lattice_thermal_conductivity_W_per_m_K": 1.1}, "ground_state": {"method": "r²SCAN", "program": "dft", "energy_above_hull_meV_per_atom": 91, "magnetic_order": "none"}, "run_times": {"this_property": ["r²SCAN relaxation in a fixed cell for the elastic constants, 5 runs (8 atoms, 600 k-points): from 9 s (1 step) to 29 s (5 steps) on 16 vCPUs (AMD EPYC), summing to 1.7 min.", "r²SCAN single point for the elastic constants (8 atoms, 600 k-points): 10 s on 4 vCPUs (AMD EPYC).", "Together these used 27 vCPU-minutes."]}}